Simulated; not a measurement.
{"formula": "Mg4Sn5", "space_group": "I4/mmm", "property": "Mössbauer parameters", "of": {"nucleus": "119Sn"}, "method": {"name": "r²SCAN", "program": "dft", "known_error": "In our tests its isomer shifts missed 27 measured ones by 0.12 mm/s on average, and its splittings were typically a quarter off, and too large for tin(II)."}, "notes": ["The parameters are for atoms at rest. Velocities are for the γ ray of 23.87 keV. The splitting has the sign of eQVzz, for the excited level's tabulated quadrupole moment Q of −132 mb (Stone, IAEA, INDC(NDS)-0833, 2021). A site's number counts its element's sites in the structure's order.", "The isomer shift is against CaSnO₃ or SnO₂, from the density at the nucleus by a straight line that is fitted to the measured shifts of 27 sites. How well it ranks similar crystals hasn't been tested.", "Spin–orbit coupling is left out, which can move the gradients at and beside Sn. In our tests it moved some heavy elements' by next to nothing, and Bi's in Bi₂Se₃ by over half.", "The remaining notes are on the crystal's structure and ground state.", "r²SCAN puts grey tin, the reference for Sn, about 0.1 eV per atom too far below white tin, the metal (against the real difference in Mehl et al., arXiv:2010.07168). So a metal's formation energy can be about 0.1 eV too high for each Sn atom, as our fit to measured intermetallics also finds, with a wide scatter. That changes its energy above the hull only where elemental Sn is a competing phase."], "values": {"sites": {"Sn1": {"isomer_shift_mm_per_s": 2.42, "quadrupole_splitting_mm_per_s": 0.67, "Vzz_1e21_V_per_m2": -8.1, "asymmetry": 0, "Vzz_axis": "along c"}, "Sn2": {"isomer_shift_mm_per_s": 2.65, "quadrupole_splitting_mm_per_s": -0.53, "Vzz_1e21_V_per_m2": 6.1, "asymmetry": 0.51, "Vzz_axis": "at right angles to c (towards a neighbouring Sn)"}}, "mean_isomer_shift_mm_per_s": 2.61}, "structure": {"cell": {"a": 10.03, "c": 4.324}, "sites": [["Mg", "8h", 0.335, 0.335, 0], ["Sn", "2a", 0, 0, 0], ["Sn", "8i", 0.3224, 0, 0]], "relaxed_in": "r²SCAN", "starting_structure": "a calculated one from the Alexandria database"}, "ground_state": {"method": "r²SCAN", "program": "dft", "energy_above_hull_meV_per_atom": 180, "magnetic_order": "none"}, "notes_on_the_results": {"notes": ["At Sn2, a coarser mesh of k-points changes the quadrupole splitting by 0.03 mm/s.", "By Löwdin's projections, Sn1's valence shell holds 1.73 s and 3.26 p electrons, of which the p orbital along the axis of Vzz holds 1.30 electrons, and the two across it 0.98 each on average; Sn2's valence shell holds 1.76 s and 2.97 p electrons, of which the p orbital along the axis of Vzz holds 0.85 electrons, and the two across it 1.06 each on average. These counts move charge from anions to cations, so they compare only between sites with like neighbours, and to about 0.03 electron. In our tests such counts followed large changes of a gradient, but not always those of about 10%. In a few test crystals an s electron was worth about +3.6 mm/s of shift, and a p electron −0.4."]}, "run_times": {"this_property": ["r²SCAN single point with electric field gradients, 2 runs (9 atoms): 8 s (1,029 k-points) and 15 s (2,187 k-points) on 16 vCPUs (AMD EPYC).", "r²SCAN single point (9 atoms, 375 k-points): 21 s on 4 vCPUs (Intel Xeon).", "Together these used 7.5 vCPU-minutes."]}}